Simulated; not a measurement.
{"material": "Sr₀.₅Pb₀.₅SnO₃/SrSn₀.₅Ti₀.₅O₃ on Sr₀.₅Pb₀.₅SnO₃(001)", "family": "junctions of perovskite oxides", "design": {"substrate": "Sr0.5Pb0.5SnO3", "face": "001", "first": "Sr0.5Pb0.5SnO3", "second": "SrSn0.5Ti0.5O3"}, "junction": "Sr₀.₅Pb₀.₅SnO₃/SrSn₀.₅Ti₀.₅O₃ on Sr₀.₅Pb₀.₅SnO₃(001)", "structure": "perovskite", "substrate": "Sr₀.₅Pb₀.₅SnO₃", "face": "(001)", "method": {"program": "dft", "version": "0.2.0 for most permittivities and relaxations of superlattices", "settings": "PAW at 520 eV. Each layer is relaxed in r²SCAN as a strained bulk crystal. Its band edges are those of a dielectric-dependent hybrid, which is PBE0 with its share of exact exchange set once to the inverse of the layer's electronic permittivity in r²SCAN. r²SCAN adds the shifts from a finer k-mesh and from spin–orbit coupling. The potentials at the atoms of an r²SCAN superlattice line up the two layers, whose middles are held while the interfaces relax, and the barriers are the mean of its two interfaces'."}, "check_against_measurements": {"summary": "The barrier for holes was compared with five measured junctions (Schafranek et al., 2011; Treske et al., 2015; Baniecki et al., 2017; Kim et al., 2019; Hoffmann et al., 2026), which are too few for a verdict. Two of the five are photoemission values that their authors think 0.3 and 0.4 eV too small, and two more junctions were left out since laboratories disagree. Its mean error was 0.58 eV in a value, more than the measured values' mean size of 0.34 eV, and 0.43 eV in a change between two junctions, which beats predicting no change (0.73 eV) only through one of the five. Two barriers calculated as 1.1 eV were measured as 0.16 and 0.30 eV, and one calculated as −0.54 eV as 0.15 eV. HSE06, which hadn't been chosen beforehand, did better on the same five, with 0.37 eV in a value and 0.16 eV in a change. The barrier for electrons did worse than predicting no change, with a mean error of 1.2 eV on six junctions, whose values were derived from valence offsets and gaps, or from tunnelling fits that their authors call underestimates (Kim et al., 2017 and 2019; Cho et al., 2021). Alloys and the gaps are unchecked.", "properties": {"barrier for holes": {"bar": "missed, with too few cases, an error in a change of 0.43 eV, against a bar of 0.35 and 0.73 for predicting no change, and an error in a value of 0.58 eV, against a bar of 0.17", "least_change_taken_as_resolved": "0.75 eV"}}, "failed": {"barrier for electrons": "an error in a change of 0.83 eV, against a bar of 0.13 and 0.27 for predicting no change"}}, "warnings": "An alloy is one small ordered cell, the interfaces are undoped, and the atoms don't vibrate. Whether a layer could be grown, or would relax its strain, separate or take another structure, is untested. Each bulk layer keeps a centre of inversion, so a ferroelectric is calculated unpolarised. The superlattice's free planes can polarise. In five junctions with a titanate, barring their moves in the plane changed the r²SCAN line-up by up to 0.05 eV. Relaxed in the DFT code's r²SCAN, eleven alloys' lattice constants lay from 0.1% below to 0.8% above the interpolated ones, so an alloy's strains can be out by that much. Two B cations in equal amounts are in rock-salt order, whose gap may be far from a random alloy's. The layers share an AO plane at one interface and a BO₂ plane at the other, and the barriers are the mean of the two. Those planes leave no charge even where the cations' valences differ, so any electron gas is left out.", "definitions": "The barrier for electrons is the second layer's conduction edge less the first's, and that for holes is the first's valence edge less the second's. Of the four methods, the last is the result, and the only one that the check against measurements speaks of. The substrate only sets the lattice in the plane. Strain is positive under tension, against a lattice that in an alloy is interpolated linearly between calculated ones.", "barriers_from_the_first_layer_into_the_second_eV": {"r²SCAN": {"electrons": 0.724, "holes": 0.45}, "HSE06": {"electrons": 0.948, "holes": 0.632}, "dielectric-dependent hybrid": {"electrons": 0.974, "holes": 0.657}, "that hybrid with spin–orbit coupling": {"electrons": 0.986, "holes": 0.661}}, "calculated_alignment": "straddling (type I)", "layers": [{"material": "Sr₀.₅Pb₀.₅SnO₃", "is_an_ordered_model_of_an_alloy": true, "strains_along_the_cell_vectors_in_the_plane_percent": [0.0, 0.0], "principal_strains_in_the_plane_percent": [-0.0, -0.0], "strain_along_the_growth_percent": -0.04, "mean_bonds_A": {"Sn–O": 2.064}, "mean_B_O_B_angles_degrees": {"in the plane": 159.1, "across the plane": 158.7}, "electronic_permittivity_r2scan": 4.73, "share_of_exact_exchange": 0.211, "orbitals_of_the_edges_r2scan": {"valence": {"O 2p": 0.749, "Sn 5p": 0.009, "Pb 6s": 0.234}, "conduction": {"O 2s": 0.147, "O 2p": 0.262, "Sn 5s": 0.53, "Sr 5s": 0.016, "Pb 6s": 0.041}}, "gap_eV": {"r²SCAN": 2.227, "HSE06": 2.91, "dielectric-dependent hybrid": 3.304, "that hybrid with spin–orbit coupling": 3.29}, "structure_before_relaxing_A": {"symbols": ["O", "O", "O", "O", "O", "O", "O", "O", "O", "O", "O", "O", "Sn", "Sn", "Sn", "Sn", "Sr", "Pb", "Sr", "Pb"], "cell": [[5.741, 0.0, 0.0], [0.0, 5.741, 0.0], [0.0, 0.0, 8.119]], "positions": [[1.291725, 1.578775, -0.202975], [4.162225, 1.291725, 0.202975], [1.578775, 4.449275, -0.202975], [4.449275, 4.162225, 0.202975], [0.28705, 0.0, 2.02975], [2.58345, 2.8705, 2.02975], [1.291725, 1.578775, 4.262475], [4.162225, 1.291725, 3.856525], [1.578775, 4.449275, 4.262475], [4.449275, 4.162225, 3.856525], [-0.28705, 0.0, 6.08925], [3.15755, 2.8705, 6.08925], [0.0, 0.0, 0.0], [2.8705, 2.8705, 0.0], [0.0, 0.0, 4.0595], [2.8705, 2.8705, 4.0595], [2.8705, 0.0, 2.02975], [0.0, 2.8705, 2.02975], [2.8705, 0.0, 6.08925], [0.0, 2.8705, 6.08925]]}, "structure_after_relaxing_A": {"symbols": ["O", "O", "O", "O", "O", "O", "O", "O", "O", "O", "O", "O", "Sn", "Sn", "Sn", "Sn", "Sr", "Pb", "Sr", "Pb"], "cell": [[5.741, 0.0, 0.0], [0.0, 5.741, 0.0], [0.0, 0.0, 8.115604]], "positions": [[1.287262, 1.582371, 7.800512], [4.112065, 1.24575, 0.253524], [1.628935, 4.49525, 7.86208], [4.453738, 4.158629, 0.315092], [0.378753, 0.066716, 2.028901], [2.495457, 2.912011, 2.028901], [1.287262, 1.582371, 4.372894], [4.112065, 1.24575, 3.804278], [1.628935, 4.49525, 4.311326], [4.453738, 4.158629, 3.74271], [5.362247, -0.066716, 6.086703], [3.245543, 2.828989, 6.086703], [0.0, 0.0, -0.0], [2.8705, 2.8705, -0.0], [0.0, 0.0, 4.057802], [2.8705, 2.8705, 4.057802], [2.8963, -0.130599, 2.028901], [-0.04305, 2.775096, 2.028901], [2.8447, 0.130599, 6.086703], [0.04305, 2.965904, 6.086703]]}}, {"material": "SrSn₀.₅Ti₀.₅O₃", "is_an_ordered_model_of_an_alloy": true, "strains_along_the_cell_vectors_in_the_plane_percent": [2.1, 2.1], "principal_strains_in_the_plane_percent": [2.1, 2.1], "strain_along_the_growth_percent": -1.48, "mean_bonds_A": {"Sn–O": 2.067, "Ti–O": 1.977}, "mean_B_O_B_angles_degrees": {"in the plane": 167.7, "across the plane": 161.8}, "electronic_permittivity_r2scan": 4.59, "share_of_exact_exchange": 0.218, "orbitals_of_the_edges_r2scan": {"valence": {"O 2p": 0.998}, "conduction": {"O 2s": 0.101, "O 2p": 0.067, "Sn 5s": 0.201, "Ti 4s": 0.008, "Ti 3d": 0.622}}, "gap_eV": {"r²SCAN": 3.401, "HSE06": 4.491, "dielectric-dependent hybrid": 4.935, "that hybrid with spin–orbit coupling": 4.936}, "structure_before_relaxing_A": {"symbols": ["O", "O", "O", "O", "O", "O", "O", "O", "O", "O", "O", "O", "Sn", "Ti", "Ti", "Sn", "Sr", "Sr", "Sr", "Sr"], "cell": [[5.741, 0.0, 0.0], [0.0, 5.741, 0.0], [0.0, 0.0, 7.854514]], "positions": [[1.291725, 1.578775, -0.196341], [4.162225, 1.291725, 0.196341], [1.578775, 4.449275, -0.196341], [4.449275, 4.162225, 0.196341], [0.287082, 0.0, 1.963628], [2.583418, 2.8705, 1.963628], [1.291725, 1.578775, 4.123598], [4.162225, 1.291725, 3.730916], [1.578775, 4.449275, 4.123598], [4.449275, 4.162225, 3.730916], [-0.287082, 0.0, 5.890885], [3.157582, 2.8705, 5.890885], [0.0, 0.0, 0.0], [2.8705, 2.8705, 0.0], [0.0, 0.0, 3.927257], [2.8705, 2.8705, 3.927257], [2.8705, 0.0, 1.963628], [0.0, 2.8705, 1.963628], [2.8705, 0.0, 5.890885], [0.0, 2.8705, 5.890885]]}, "structure_after_relaxing_A": {"symbols": ["O", "O", "O", "O", "O", "O", "O", "O", "O", "O", "O", "O", "Sn", "Ti", "Ti", "Sn", "Sr", "Sr", "Sr", "Sr"], "cell": [[5.741, 0.0, 0.0], [0.0, 5.741, 0.0], [0.00434, 0.0, 7.835297]], "positions": [[1.46972, 1.467719, 7.616289], [4.271573, 1.463704, 0.219155], [1.473767, 4.277296, 7.616141], [4.27562, 4.273281, 0.219007], [0.31409, 0.000958, 2.006639], [2.558581, 2.871458, 1.91101], [1.403243, 1.406796, 4.136803], [4.33805, 1.402781, 3.698641], [1.40729, 4.338219, 4.136655], [4.342097, 4.334204, 3.698493], [5.431251, -0.000958, 5.828658], [3.18676, 2.869542, 5.924287], [-0.0, -0.0, -0.0], [2.8705, 2.8705, -0.0], [0.00217, -0.0, 3.917648], [2.87267, 2.8705, 3.917648], [2.884632, -0.001806, 1.959148], [-0.011962, 2.868694, 1.9585], [2.860708, 0.001806, 5.876148], [0.016302, 2.872306, 5.876797]]}}], "superlattice": {"thicknesses_A": {"Sr₀.₅Pb₀.₅SnO₃": 22.3, "SrSn₀.₅Ti₀.₅O₃": 25.5}, "atoms_held": [1, 3, 6, 8, 11, 14, 17, 20, 23, 26, 29, 31, 34, 36, 39, 42, 45, 48, 51, 53, 56, 59, 63, 66, 70, 73, 76, 79, 82, 85, 89, 92, 95, 98, 102, 105, 108, 111, 115, 118], "structure_before_relaxing_A": {"symbols": ["O", "O", "O", "O", "O", "O", "O", "O", "O", "O", "O", "O", "O", "O", "O", "O", "O", "O", "O", "O", "O", "O", "O", "O", "O", "O", "O", "O", "O", "O", "O", "O", "O", "Sn", "Sn", "Sn", "Sn", "Sn", "Sn", "Sn", "Sn", "Sn", "Sn", "Sn", "Sr", "Sr", "Sr", "Pb", "Pb", "Pb", "Sr", "Sr", "Pb", "Pb", "Pb", "O", "O", "O", "O", "O", "O", "O", "O", "O", "O", "O", "O", "O", "O", "O", "O", "O", "O", "O", "O", "O", "O", "O", "O", "O", "O", "O", "O", "O", "O", "O", "O", "O", "O", "O", "O", "O", "O", "O", "Sn", "Sn", "Sn", "Ti", "Ti", "Ti", "Ti", "Ti", "Ti", "Ti", "Sn", "Sn", "Sn", "Sr", "Sr", "Sr", "Sr", "Sr", "Sr", "Sr", "Sr", "Sr", "Sr", "Sr", "Sr", "Sr"], "cell": [[5.741, 0.0, 0.0], [0.0, 5.741, 0.0], [0.014105, 0.0, 47.782626]], "positions": [[1.301367, 1.582371, 47.467534], [1.287262, 1.582371, 7.800512], [1.287262, 1.582371, 15.916116], [4.112065, 1.24575, 8.369128], [4.112065, 1.24575, 16.484732], [1.64304, 4.49525, 47.529102], [1.628935, 4.49525, 7.86208], [1.628935, 4.49525, 15.977684], [4.453738, 4.158629, 8.430696], [4.453738, 4.158629, 16.5463], [0.378753, 0.066716, 2.028901], [0.378753, 0.066716, 10.144505], [0.378753, 0.066716, 18.260109], [2.495457, 2.912011, 2.028901], [2.495457, 2.912011, 10.144505], [2.495457, 2.912011, 18.260109], [1.287262, 1.582371, 4.372894], [1.287262, 1.582371, 12.488498], [1.287262, 1.582371, 20.604102], [4.112065, 1.24575, 3.804278], [4.112065, 1.24575, 11.919882], [4.112065, 1.24575, 20.035486], [1.628935, 4.49525, 4.311326], [1.628935, 4.49525, 12.42693], [1.628935, 4.49525, 20.542534], [4.453738, 4.158629, 3.74271], [4.453738, 4.158629, 11.858314], [4.453738, 4.158629, 19.973918], [5.362247, 5.674284, 6.086703], [5.362247, 5.674284, 14.202307], [3.245543, 2.828989, 6.086703], [3.245543, 2.828989, 14.202307], [3.245543, 2.828989, 22.317911], [0.0, 0.0, -0.0], [5.741, 0.0, 8.115604], [5.741, 0.0, 16.231208], [2.8705, 2.8705, 8.115604], [2.8705, 2.8705, 16.231208], [5.741, 0.0, 4.057802], [5.741, 0.0, 12.173406], [5.741, 0.0, 20.28901], [2.8705, 2.8705, 4.057802], [2.8705, 2.8705, 12.173406], [2.8705, 2.8705, 20.28901], [2.8963, 5.610401, 2.028901], [2.8963, 5.610401, 10.144505], [2.8963, 5.610401, 18.260109], [5.69795, 2.775096, 2.028901], [5.69795, 2.775096, 10.144505], [5.69795, 2.775096, 18.260109], [2.8447, 0.130599, 6.086703], [2.8447, 0.130599, 14.202307], [0.04305, 2.965904, 6.086703], [0.04305, 2.965904, 14.202307], [0.04305, 2.965904, 22.317911], [1.466465, 1.467719, 24.057728], [1.470805, 1.467719, 31.893025], [1.475145, 1.467719, 39.728322], [4.272658, 1.463704, 24.495891], [4.276998, 1.463704, 32.331188], [4.281338, 1.463704, 40.166485], [4.271573, 1.463704, 0.219155], [1.470512, 4.277296, 24.05758], [1.474852, 4.277296, 31.892877], [1.479192, 4.277296, 39.728174], [4.276705, 4.273281, 24.495743], [4.281045, 4.273281, 32.33104], [4.285385, 4.273281, 40.166337], [4.27562, 4.273281, 0.219007], [0.315175, 0.000958, 26.283375], [0.319515, 0.000958, 34.118672], [0.323855, 0.000958, 41.953969], [2.559666, 2.871458, 26.187746], [2.564006, 2.871458, 34.023043], [2.568346, 2.871458, 41.85834], [1.404328, 1.406796, 28.413539], [1.408668, 1.406796, 36.248836], [1.413008, 1.406796, 44.084133], [4.339135, 1.402781, 27.975377], [4.343475, 1.402781, 35.810674], [4.347815, 1.402781, 43.645971], [1.408375, 4.338219, 28.413391], [1.412715, 4.338219, 36.248688], [1.417055, 4.338219, 44.083985], [4.343182, 4.334204, 27.975229], [4.347522, 4.334204, 35.810526], [4.351862, 4.334204, 43.645823], [5.427996, 5.740042, 22.270097], [5.432336, 5.740042, 30.105394], [5.436676, 5.740042, 37.940691], [5.441016, 5.740042, 45.775988], [3.187845, 2.869542, 30.201023], [3.192185, 2.869542, 38.03632], [3.196525, 2.869542, 45.871617], [5.742085, 0.0, 24.276736], [5.746425, 0.0, 32.112033], [5.750765, 0.0, 39.94733], [2.871585, 2.8705, 24.276736], [2.875925, 2.8705, 32.112033], [2.880265, 2.8705, 39.94733], [2.8705, 2.8705, 0.0], [5.744255, 0.0, 28.194384], [5.748595, 0.0, 36.029681], [5.752935, 0.0, 43.864978], [2.873755, 2.8705, 28.194384], [2.878095, 2.8705, 36.029681], [2.882435, 2.8705, 43.864978], [2.885717, 5.739194, 26.235884], [2.890057, 5.739194, 34.071181], [2.894397, 5.739194, 41.906478], [5.730123, 2.868694, 26.235236], [5.734463, 2.868694, 34.070533], [5.738803, 2.868694, 41.90583], [2.857453, 0.001806, 22.317587], [2.861793, 0.001806, 30.152884], [2.866133, 0.001806, 37.988181], [2.870473, 0.001806, 45.823478], [0.017387, 2.872306, 30.153533], [0.021727, 2.872306, 37.98883], [0.026067, 2.872306, 45.824127]]}, "structure_after_relaxing_A": {"symbols": ["O", "O", "O", "O", "O", "O", "O", "O", "O", "O", "O", "O", "O", "O", "O", "O", "O", "O", "O", "O", "O", "O", "O", "O", "O", "O", "O", "O", "O", "O", "O", "O", "O", "Sn", "Sn", "Sn", "Sn", "Sn", "Sn", "Sn", "Sn", "Sn", "Sn", "Sn", "Sr", "Sr", "Sr", "Pb", "Pb", "Pb", "Sr", "Sr", "Pb", "Pb", "Pb", "O", "O", "O", "O", "O", "O", "O", "O", "O", "O", "O", "O", "O", "O", "O", "O", "O", "O", "O", "O", "O", "O", "O", "O", "O", "O", "O", "O", "O", "O", "O", "O", "O", "O", "O", "O", "O", "O", "O", "Sn", "Sn", "Sn", "Ti", "Ti", "Ti", "Ti", "Ti", "Ti", "Ti", "Sn", "Sn", "Sn", "Sr", "Sr", "Sr", "Sr", "Sr", "Sr", "Sr", "Sr", "Sr", "Sr", "Sr", "Sr", "Sr"], "cell": [[5.741, 0.0, 0.0], [0.0, 5.741, 0.0], [0.014105, 0.0, 47.782626]], "positions": [[1.480477, 1.480889, 47.561533], [1.287262, 1.582371, 7.800512], [1.289061, 1.582146, 15.916003], [4.112065, 1.24575, 8.369128], [4.116117, 1.244301, 16.48774], [1.552868, 4.314999, 47.581277], [1.628935, 4.49525, 7.86208], [1.633197, 4.495193, 15.974714], [4.453738, 4.158629, 8.430696], [4.460221, 4.154708, 16.546999], [0.382313, 0.030526, 2.038723], [0.378753, 0.066716, 10.144505], [0.390926, 0.05107, 18.256662], [2.617326, 2.883669, 1.971245], [2.495457, 2.912011, 10.144505], [2.496954, 2.91076, 18.262568], [1.308653, 1.56647, 4.372293], [1.287262, 1.582371, 12.488498], [1.328804, 1.543071, 20.611664], [4.141994, 1.282817, 3.762926], [4.112065, 1.24575, 11.919882], [4.138324, 1.261237, 20.021657], [1.61686, 4.489611, 4.299878], [1.628935, 4.49525, 12.42693], [1.596237, 4.45137, 20.568117], [4.424001, 4.188213, 3.722922], [4.453738, 4.158629, 11.858314], [4.425737, 4.183065, 19.95793], [5.359211, 5.697342, 6.080996], [5.362247, 5.674284, 14.202307], [3.242926, 2.828917, 6.076645], [3.245543, 2.828989, 14.202307], [3.133473, 2.856136, 22.350328], [0.014124, -0.011207, 0.040103], [5.741, 0.0, 8.115604], [5.745019, -0.000306, 16.229801], [2.8705, 2.8705, 8.115604], [2.871807, 2.869512, 16.234058], [5.740481, 0.005731, 4.053552], [5.741, 0.0, 12.173406], [5.744895, -0.010101, 20.27613], [2.854098, 2.877817, 4.036624], [2.8705, 2.8705, 12.173406], [2.889841, 2.861868, 20.294152], [2.896084, 5.656196, 1.98023], [2.8963, 5.610401, 10.144505], [2.902469, 5.612835, 18.261333], [5.567728, 2.828954, 1.966042], [5.69795, 2.775096, 10.144505], [5.696855, 2.786152, 18.264421], [2.840576, 0.126625, 6.078284], [2.8447, 0.130599, 14.202307], [0.042387, 2.94411, 6.075116], [0.04305, 2.965904, 14.202307], [0.172816, 2.891825, 22.355055], [1.404448, 1.506342, 24.057284], [1.470805, 1.467719, 31.893025], [1.47259, 1.470753, 39.735715], [4.211281, 1.432427, 24.519197], [4.276998, 1.463704, 32.331188], [4.278399, 1.457633, 40.171395], [4.249431, 1.410114, 0.241012], [1.490391, 4.326303, 24.071748], [1.474852, 4.277296, 31.892877], [1.485003, 4.280033, 39.738723], [4.271156, 4.266671, 24.536708], [4.281045, 4.273281, 32.33104], [4.29175, 4.267043, 40.173562], [4.342926, 4.229796, 0.25415], [0.299539, 0.015497, 26.282162], [0.319515, 0.000958, 34.118672], [0.320596, 0.005042, 41.967828], [2.550285, 2.870622, 26.186359], [2.564006, 2.871458, 34.023043], [2.578027, 2.86754, 41.873825], [1.405303, 1.405552, 28.41151], [1.408668, 1.406796, 36.248836], [1.405766, 1.413161, 44.102257], [4.33925, 1.406253, 27.983362], [4.343475, 1.402781, 35.810674], [4.341354, 1.389065, 43.677716], [1.405896, 4.339866, 28.405863], [1.412715, 4.338219, 36.248688], [1.428682, 4.343672, 44.095096], [4.341385, 4.336467, 27.977592], [4.347522, 4.334204, 35.810526], [4.362759, 4.323443, 43.67105], [5.354686, 5.726604, 22.282957], [5.432144, 5.739931, 30.106051], [5.436676, 5.740042, 37.940691], [5.463221, 5.721843, 45.80667], [3.184538, 2.873387, 30.200141], [3.192185, 2.869542, 38.03632], [3.202106, 2.866947, 45.902374], [5.72954, 0.008288, 24.273711], [5.746425, 0.0, 32.112033], [5.752413, -0.002263, 39.954173], [2.933347, 2.896027, 24.274227], [2.875925, 2.8705, 32.112033], [2.882316, 2.866776, 39.955809], [2.811079, 2.844586, 0.040516], [5.735872, -0.000883, 28.194219], [5.748595, 0.0, 36.029681], [5.762937, -0.000467, 43.886938], [2.872751, 2.871068, 28.19184], [2.878095, 2.8705, 36.029681], [2.884976, 2.868035, 43.889815], [2.865173, 5.739899, 26.260272], [2.890057, 5.739194, 34.071181], [2.899616, 5.730093, 41.919118], [5.749424, 2.856678, 26.238026], [5.734463, 2.868694, 34.070533], [5.740881, 2.861729, 41.921302], [2.847585, 0.077212, 22.342748], [2.859026, 0.001417, 30.15506], [2.866133, 0.001806, 37.988181], [2.891828, 0.005547, 45.829665], [0.016357, 2.871132, 30.152716], [0.021727, 2.872306, 37.98883], [0.008688, 2.887706, 45.850969]]}}, "run_times": ["r²SCAN relaxation of a strained layer in the DFT code, 4 runs (20 atoms): 57 to 153 s each on 16 vCPUs (Intel Xeon).", "r²SCAN bands and permittivity of a strained layer in the DFT code, 2 runs (20 atoms): 144 to 190 s each on 16 vCPUs (Intel Xeon).", "r²SCAN, HSE06, dielectric-dependent hybrid and spin–orbit levels of a strained layer in the DFT code, 2 runs (20 atoms): 219 to 222 s each on 16 vCPUs (Intel Xeon).", "r²SCAN relaxation of the superlattice (120 atoms): 510 s on 16 vCPUs (Intel Xeon)."]}